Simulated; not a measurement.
{"formula": "KAc2Cl7", "space_group": "R-3m", "property": "effective masses", "method": {"name": "r²SCAN+rVV10 without spin–orbit coupling or phonons, as the bare bands' conductivity masses, averaged over each edge's carriers at 300 K", "program": "The DFT code and BoltzTraP2 26.3.1"}, "notes": ["A carrier's mass is the harmonic mean over directions.", "The distance to the next band is the least at one k-point, among the states within 0.1 eV of the edge.", "Coordinates of k are in the reciprocal axes of the conventional cell.", "The remaining notes are on the crystal's structure and ground state.", "The gap of a halide in r²SCAN+rVV10 is typically 25 to 35% too narrow, by our tests."], "caution": "Some of these results are doubtful; see the notes after them.", "structure": {"cell": {"a": 5.097, "c": 41.97}, "sites": [["K", "3a", 0, 0, 0], ["Ac", "6c", 0, 0, 0.431], ["Cl", "3b", 0, 0, 0.5], ["Cl", "6c", 0, 0, 0.0789], ["Cl", "6c", 0, 0, 0.2173], ["Cl", "6c", 0, 0, 0.3633]], "relaxed_in": "r²SCAN+rVV10", "starting_structure": "a calculated one from the Alexandria database"}, "values": {"electron_mass_mₑ": 1.7, "electron_masses_by_direction_mₑ": {"in the ab plane": 1.4, "along c": 3.1}, "electron_density_of_states_mass_mₑ": 3.1, "effective_density_of_conduction_states_at_300_K_per_cm3": 1.4e+20, "conduction_bottom_at": "zone-boundary point k = (0, 0.5, 1)", "distance_to_the_next_conduction_band_eV": 0.32, "hole_mass_mₑ": 9.5, "hole_masses_by_direction_mₑ": {"in the ab plane": 8.2, "along c": 14}, "hole_density_of_states_mass_mₑ": 16, "effective_density_of_valence_states_at_300_K_per_cm3": 1.6e+21, "valence_top_at": "near k = (0.31, 0.31, 0)", "distance_to_the_next_valence_band_eV": 0.0}, "ground_state": {"method": "r²SCAN+rVV10", "program": "dft", "energy_above_hull_meV_per_atom": 93, "magnetic_order": "none"}, "notes_on_the_results": {"notes": ["The remaining notes are on the crystal's structure and ground state.", "Another structure of this formula, one built by analogy with a form of KSm₂Cl₇, in space group P2_1/c, lies 32 meV per atom below the crystal."], "on_the_method": {"known_error": "We have no test on bands as narrow as its holes', whose masses depend strongly on the functional, and whose real carriers often hop as small polarons, while in our tests the electrons' masses of 12 semiconductors were 8% off HSE06's."}}, "run_times": {"this_property": ["r²SCAN+rVV10 single point with band energies, 2 runs (10 atoms, 49 k-points): 25 s (bands at 1 k-point) and 42 s (bands at 21 k-points) on 4 vCPUs (Intel Xeon).", "r²SCAN+rVV10 single point with band energies, 4 runs (10 atoms, 49 k-points): from 27 s (bands at 151 k-points) to 89 s (bands at 320 k-points) on 16 vCPUs (Intel Xeon), summing to 4.2 min.", "BoltzTraP2, band interpolation and Boltzmann transport (10 atoms, 10 bands, 402 irreducible k-points): 5 s on 4 vCPUs (Intel Xeon).", "Together these used 71 vCPU-minutes."]}}